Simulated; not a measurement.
{"formula": "SrLa3Rh8", "space_group": "R3m", "property": "orbital make-up of the electronic states", "method": {"name": "r²SCAN, with Löwdin's projections of the states", "program": "our DFT code", "known_error": "In our tests on 61 crystals, our DFT code and VASP agreed within 0.05 eV on a centre and 1 point on a share nine times in ten, but another choice of orbitals often changes a share by 10 to 60% of itself, and typically moves a centre by 0.1 eV, or by 0.3 for an early metal's d and 0.7 for a metal's p."}, "notes": ["Our DFT code projects the states on free atoms' orbitals, made orthogonal by Löwdin's method, and our own script averages over energy, so counts and shares are approximate.", "A shell's centre is the mean energy of the middle 80% of its filled states, over all its element's atoms, and its marks are the means around their 10% and 90% points. Its count includes its share of the bonds, so a formally empty shell has one too.", "Energies are from the Fermi level, and states are counted down to −12 eV, or −17 for La 5d. A shell may have gaps between its marks, so its centre is a mean and needn't be a level. Weight in a distant band can pull a mark far out, and the centre too.", "Densities of states are of both spins, and are converged to about 5%, except beside narrow peaks and in dips. Those at the Fermi level are averaged over about 0.1 eV, so beside a steep edge they take in its tail.", "The rest of the states lies in shells that aren't named, such as most elements' outer s, or in no orbital, as between the atoms. Most metals' empty p shells aren't projected on, so their neighbours' counts and shares take in part of that weight.", "The empty d shell of Sr is projected on for the shares, and not for the counts.", "The d shells of Sr and La are wide enough to take in part of the neighbours' states, so their weight in the filled states and at the Fermi level can be too high.", "The f shell of La is empty in the free atom, so its count is mixed in from other states, and its weight in the filled states and at the Fermi level depends much on the projection."], "structure": {"cell": {"a": 5.417, "c": 26.538}, "sites": [["Sr", "3a", 0, 0, 0], ["La", "3a", 0, 0, 0.1239], ["La", "3a", 0, 0, 0.5011], ["La", "3a", 0, 0, 0.627], ["Rh", "3a", 0, 0, 0.3129], ["Rh", "3a", 0, 0, 0.813], ["Rh", "9b", 0.166, 0.834, 0.3971], ["Rh", "9b", 0.1674, 0.8326, 0.8956]], "relaxed_in": "r²SCAN", "starting_structure": "a calculated one from the Alexandria database"}, "values": {"filled_shells": {"La 5d": {"electrons_per_atom": 2.2, "centre_eV": -2.47, "lower_mark_eV": -4.1, "upper_mark_eV": -0.8}, "La 4f": {"electrons_per_atom": 0.2, "centre_eV": -1.67, "lower_mark_eV": -3.5, "upper_mark_eV": -0.5}, "Rh 4d": {"electrons_per_atom": 8.3, "centre_eV": -2.17, "lower_mark_eV": -3.9, "upper_mark_eV": -0.6}}, "states_at_the_fermi_level_per_eV_per_atom": 0.6, "mean_states_per_eV_per_atom_in_ranges_from_the_fermi_level": {"−1.5 to 0 eV": 1.49, "−0.3 to 0 eV": 1.11, "0 to 0.3 eV": 0.47, "0 to 1.5 eV": 0.53}, "shares_at_the_fermi_level_percent": {"Rh 4d": 74, "La 5d": 13, "Sr 4d": 3, "La 4f": 2, "the rest": 8}, "states_at_the_fermi_level_per_eV_per_atom_of_its_element": {"Sr 4d": 0.21, "La 5d": 0.32, "La 4f": 0.04, "Rh 4d": 0.66}}, "ground_state": {"method": "r²SCAN", "program": "our DFT code", "energy_above_hull_meV_per_atom": 0, "magnetic_order": "none"}, "notes_on_the_results": {"notes": ["Within 1.5 eV of the Fermi level the density of states, per eV and atom and averaged over about 0.1 eV, is highest (3.05) at −0.85 eV. It stays above half of that from −1.13 to −0.63 eV. Within 1.5 eV of the Fermi level it is lowest (0.37) at the upper end of that range."]}, "run_times": {"this_property": ["Our DFT code, r²SCAN single point with density of states, 2 runs (12 atoms, 8×8×8 k-mesh, 14×14×14 k-mesh for the density of states): 1.7 to 1.8 min each on 16 vCPUs (AMD EPYC).", "Of these, the runs added for the analysis of the shells (methods run: r²SCAN) used 27 vCPU-minutes.", "Of these, the runs added for the analysis of the Fermi level (methods run: r²SCAN) used 28 vCPU-minutes.", "A calculation may also rest on runs that weren't added for it."]}}